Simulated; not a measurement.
{"film": "Pt", "face": "Pt(111)", "precursor": "Pt(acac)2", "co_reactants": ["N2O"], "abbreviations": {"Hacac": "acetylacetone (enol), C5H8O2", "acac": "acetylacetonate, C5H7O2"}, "about": "A calculated cycle of thermal atomic layer deposition (ALD), in growth on one face of the film itself, so it says nothing of nucleation on another material. Its values are calculated, and use a measurement only where they say so. The precursor and the process may never have been tried, and volatility wasn't calculated. * marks an adsorbed species, (g) a gas and (s) a solid. Formulas show which atoms are joined, and no multiple bonds.", "caveat": "In rev-vdW-DF2's tests of this slab with Cl, CO and an adatom, a finer k-mesh than the energies' moved an energy of adsorption by up to 0.02 eV (1.5%), a wider cell (where the site was the same) by 0.03 eV (1.7%), and more held layers by 0.04 eV (2.7%), where the percentages are of those energies' mean size.", "series": ["Thermal ALD on Pt(111) with N2O, in which the metal's precursor changes", "Thermal ALD on Pt(111) from Pt(acac)2, in which the co-reactant changes", "Thermal ALD from Pt(acac)2 and N2O, in which the film or its face changes"], "conditions": "Pt(acac)2 at 10 Pa for 2 s, then N2O at 100 Pa for 10 s, each followed by 5 s in vacuum.", "method": {"slab": "The slab was cut from the crystal at rev-vdW-DF2's lattice (a = 3.954 Å), and is 6.8 Å thick, with its lowest 50% of atoms held.", "dft": "Plane-wave PAW DFT in our DFT code. Each adsorbed fragment and each step was calculated alone on a slab about 11 to 14 Å wide. Learned potentials proposed poses and paths, and rev-vdW-DF2 gave the structures and the adsorbates' harmonic vibrations. r²SCAN+rVV10, optB88-vdW and RPBE are single points on those. optB88-vdW is close kin to rev-vdW-DF2, so their agreement shows little. RPBE has no dispersion, and can leave a molecule unbound on those structures, which acts as a false barrier to its landing, so its kinetics means little for bulky precursors.", "network": "The steps were listed by rule: the loss of each ligand, the scissions of small fragments, chosen transfers of H and of ligands, and the ways to volatile products. A step outside that list may be faster. A metal complex or silane that any of our cycles doses is taken only in the pose in which it lands, even where a step makes it on the face. Some have a form that is lower by 0.2 to about 2 eV, so such a step can be far too slow. A larger ligand breaks down only by the one or two routes that a rough search with the learned potential PET-MAD found easiest, and takes H in one order. That choice matters: for one Ru precursor, adding other cycles' carbon fragments cut the growth 7 to 600 times, and the precursor's own deposition thousands of times.", "rates": "Harmonic transition-state theory, on the adsorbates' own modes less a saddle's lowest, with those under 50 cm⁻¹ raised to that, and ideal gases with their full entropy. There's no tunnelling, and equivalent paths count once. Diffusion and a molecule's landing in its adsorbed state are assumed to have no barrier. An atom joins or leaves a solid, with no barrier, as a bare adatom. On a flat face a lone one usually lies well above the solid, so the last ligand may leave more easily at a real step or island. A metal atom can also do so with one of the face's O, as at a kink, and in a further run with one halogen. Either can give etching, which may or may not be real. Where DFT's layers of a compound film's own elements, or of Al or Zn, gather into islands, atoms also pass straight between those and the solids, which can speed etching as well as growth, though a step's values are a lone adatom's. Other atoms first have to leave theirs.", "simulation": "Our own mean-field rate equations, with 15 sites a nm² and nothing fitted to measurements, ran from the clean face for up to 100 cycles. Residues can go on building up for thousands, so even a growth that isn't marked as still changing may later fall, or stop. By-products never return, one with a metal, Si or B but no C or H leaves no faster than its vapour pressure in that functional allows (where it isn't also a reactant, and the calculated solids and 100 Pa of O2 can make it up; RPBE's is often many powers of ten above the others', and can give false etching), and the face keeps its structure. In a cycle, residues stay on top and block the face, and a solid that their chemical potentials favour is only noted. The precursor was also run by itself, on the steps that all its cycles on this face share, and once more with its metal's carbides, nitrides, oxides and phosphides free to grow and one atomic layer of the film within reach. Any carbon of its own can also become graphite, with no barrier, in a third such run, and in no other. In those three its own O, and its N except on a nitride, are crowded as its other fragments are. No other solid has a surface of its own, so the model can miss the growth of an oxide that ends a real window. The cycles ended sooner only where they repeated exactly, or were very slow to integrate. Any others are marked as still changing if their deposit varied by over 5% plus 0.005 atoms a nm² in the last 30, unless they swing. A swing's mean can depend on the time steps. Bare foreign adatoms that are under 1e-20 a site name no solid, unless the face also holds islands of them, or bare carbon chains.", "crowding": "A fragment's binding weakens as in DFT's layers of it, or of one with the same two or more atoms other than H, and steeply beyond the densest, which a small cell can make too sharp for a large ligand. Any other, and NH3, is raised by the layer's spreading pressure times its van der Waals footprint, and if it's volatile by at most its binding. Any attraction in DFT's layers is left out, unless single atoms gather into islands. A gas with a calculated vapour pressure counts as volatile above 1e-4 Pa, a sharp switch that can itself start or stop the growth. Only this cycle's own layers lend their curves, so another cycle on this face may crowd the same fragment differently. A molecule that may lie on top of the layer takes almost no room, so one that evaporates slowly can pile up past a layer. A metal complex's saddle is raised as its reactants are, and any other by the mean of its two sides. There are no hydrogen bonds between unlike species, so NH3 and H2O are hindered too much. In 5678 of our rev-vdW-DF2 calculations of a fragment or a saddle in a layer of another, made after this rule was chosen, the mean rise was 0.52 eV, and 0.80 eV by this rule, whose mean error was 0.50 eV (77% of the rises' mean size). 40% of those layers were of O, CO, Cl or F, and 75% on pure metals. A full layer can jam, since a step's products need their whole size in it, which can give a false lack of growth. Growth can be very sensitive to those sizes: making one residue 7% smaller cut one cycle's a hundredfold, and giving fragments that differ only in H their own sizes, in place of one, moved some onsets by over 200 K, in several functionals alike. The model also assumes that H crowds only H, that bare metal atoms crowd only each other, that a co-reactant's own O, N, halogen, Si, B, Al or Zn species crowd only each other (but for O beside a halide or oxide precursor), and that all the rest crowd each other. In DFT's layers those groups do crowd each other. The assumption stands in for a real layer's defects and for reactions on top of it, so the groups' amounts can add up to more than a real face holds. One further run has a single group. Where a layer was calculated in two cells, and its lone fragment binds more strongly in the wider one than in the narrower, that gain is left out, as is any smaller repulsion."}, "checks_against_measurements": ["This model missed our pass mark against published processes (70% of each outcome right, and temperatures within 50 K, better than guessing their median and 75% in order). So did an earlier version, whose cases guided its changes. It ran at its own doses, on flat faces, and is fitted to no case, but wasn't built blind to any. Growth counted, self-limited or not, at any temperature that the paper tried, unless one foreign solid stayed favoured. The figures are rev-vdW-DF2's. Its new cases are too few for a pass. Of 6 processes that grew the metal, it grew it in 3, but all of those are just old cases with one more dose. In 6 that grew an oxide or a nitride, it grew no metal, but nothing else either. For 7 precursors, its temperatures of decomposition were a mean 219 K from the published ones (42% of the absolute temperature; +162 K with its sign), or 120 K (23%; +40 K) if their carbon can become graphite, against 85 K for guessing their median. Many of the published ones are only upper bounds, and one is disputed. On the old cases, which are no test of the changes, it grew the metal in 19 of the 24 that did (RPBE in 4, and rev-vdW-DF2 in 2 if every adsorbate crowds every other), and wrongly in 3 of the 11 that didn't. It was off by 78 K (16%; +58 K) in 18 lowest reported temperatures of growth, against 47 K for guessing, and by 267 K (50%; +255 K) in 8 of decomposition, or 126 K (24%; +37 K) with graphite, against 86 K. Temperatures outside 50 to 650 °C count as those ends, and without graphite 9 of the 15 precursors didn't decompose below 650 °C. Most of the processes that grew the metal burn the ligands of Ru, Rh or Ir, and none confirms the model's growth from a chloride, or of a silicide or an aluminide.", "The model also missed our pass mark on published processes for Co, Cu, Ni, Pt, W and four nitrides, with no silicide or aluminide among them. They were listed beforehand, but the model was then changed after runs on closely related cycles, and a few weren't calculated. In rev-vdW-DF2 it grew the metal in 13 of 15 that did (7 if every adsorbate crowds every other, and 4 in RPBE), though two of those were only a Cu precursor's own decomposition. The count stayed at 13 until more of nitrogen's steps were added, which made it 14, but that came after these results had been seen, so the gain is no test. It grew the metal in just 2 of 12 more that had been set aside as poorer tests. It grew a conducting nitride in 2 of 10 that did, and only from 450 °C. Of 28 that gave an oxide, another nitride or nothing, it wrongly grew the conductor in 11 (4 with that crowding), and nothing in 14. With O₂ or O₃ as the only co-reactant, all 12 processes of Co, Cu, Ni and W really gave oxides, but it gave the metal in 7. It was off by a mean 122 K (23% of the absolute temperature; +89 K with its sign) in 11 lowest reported temperatures of growth, most of all on the nitrides, against 79 K for guessing their median. In 11 temperatures of decomposition, many only bounds and none on Cu or Ni, it was off by 264 K (51%; +264 K), or 135 K (26%; +84 K) with graphite, against 66 K. Those figures count as 650 °C the 2 that didn't grow below that, and the 7 that didn't decompose (1 with graphite).", "Against the tabulated enthalpies of 26 whole reactions of 12 precursors (halides, carbonyls and RuO₄), for each molecule of precursor, the mean absolute error was 1.57 eV (47% of the mean size) in rev-vdW-DF2, 1.59 (47%) in r²SCAN+rVV10, 1.94 (57%) in optB88-vdW and 1.76 (52%) in RPBE. Every one was too far uphill in every method, so the methods' spread doesn't show this error. VASP repeated three of them in all but RPBE, and was a further 0.05 to 0.36 eV uphill (2% to 13% of the error). In rev-vdW-DF2, 93 differences between them of over 0.3 eV (5.1 on average) were 15% off, and 95% had the right sign. So rev-vdW-DF2 missed our pass mark (0.5 eV and 15%). For 3 that burn two precursors' ligands, the mean absolute error was 5.53 eV (8.9% of the mean size) in rev-vdW-DF2, 4.46 (7.1%) in r²SCAN+rVV10, 5.67 (9.1%) in optB88-vdW and 4.88 (7.8%) in RPBE. So rev-vdW-DF2 missed our pass mark (the same).", "Against 15 barriers of small molecules on Ru, Rh, Ir and NiAl, derived from measurements (three are those of functionals that match molecular beams, one of them RPBE), the mean absolute error was 0.41 eV (46% of the mean size) in rev-vdW-DF2, 0.50 (55%) in r²SCAN+rVV10, 0.35 (39%) in optB88-vdW and 0.16 (18%) in RPBE. On average rev-vdW-DF2 put the 7 from the gas 0.56 eV (77%) too low, the 5 splittings on the surface 0.29 eV (31%) too low and the 3 recombinations 0.28 eV (22%) too high. In rev-vdW-DF2, 29 differences between them of over 0.2 eV (0.87 on average) were 58% off, and 86% had the right sign. So rev-vdW-DF2 missed our pass mark (0.2 eV and 25%, with differences under 50% off and 85% right in sign). RPBE met it. Trends between faces are barely tested. No measured case had a halogen, a precursor or a large ligand, or was on Mo or a silicide.", "Against 9 binding energies of H, O and small molecules on Ru, Rh and Ir, derived from measurements, the mean absolute error was 0.33 eV (29% of the mean size) in rev-vdW-DF2, 0.49 (43%) in r²SCAN+rVV10, 0.33 (29%) in optB88-vdW and 0.29 (25%) in RPBE. In rev-vdW-DF2, all of them were too strong. RPBE's error is mostly that of NH₃ and two alkanes, which it binds too weakly or not at all. In rev-vdW-DF2, 7 differences between them of over 0.2 eV (0.61 on average) were 25% off, and 100% had the right sign. So rev-vdW-DF2 missed our pass mark (0.2 eV and 25%, with differences under 50% off and 85% right in sign). Trends between faces are barely tested. No measured case had a halogen, a precursor or a large ligand, or was on Mo or a compound."], "this_network": {"fragments": 78, "steps": {"with a saddle": 138, "with no saddle on their lowest proposed path": 2, "with an estimated top": 3, "left out for want of a value": 1}, "layers": 17, "left_out": ["CH3OH* → CH3* + OH*"]}, "how_steps_are_given": "Each functional's list is the reaction energy and the barrier (electronic, in eV), and log10 of the rate constant per second at 200, 300 and 400 °C. All are for the bare face, and count from reactants that lie apart, so crowding changes them. A rate is the constant times each reactant's coverage, and a landing's is for one site at its dose's pressure. The bonds and the prefactor are rev-vdW-DF2's, and the prefactor goes with the electronic barrier at 300 °C. The lists of fastest steps rank only scissions, chosen transfers and desorption, and not additions or most other reverse steps, which may be faster.", "cycle": {"simulation": "rev-vdW-DF2's at 300 °C", "outcome": "self-limited growth, with solid C favoured", "its last cycle's balance for each Pt atom, to two figures, without traces but with side reactions, which an endless supply of gas can make huge": "Pt(acac)2(g) + 10 N2O(g) → Pt(s) + 0.34 Hacac(g) + 4.4 CO2(g) + 0.63 HCN(g) + 3.2 CO(g) + 4.5 H2(g) + 9.6 N2(g) + 0.63 NO(g) + 0.84 H2O(g)", "route": "One closed route along that cycle's net flows, for one unit of Pt. Others run beside it, so its net reaction needn't be the balance.", "net": {"reaction": "Pt(acac)2(g) + 16 N2O(g) → Pt(s) + 10 CO2(g) + 7 H2(g) + 16 N2(g)", "electronic energy, and free energy at 200, 300 and 400 °C with each gas at 1 bar, in eV": {"rev-vdW-DF2": [-35.65, -48.22, -50.4, -52.63], "r²SCAN+rVV10": [-36.86, -49.43, -51.61, -53.84], "optB88-vdW": [-37.15, -49.72, -51.9, -54.13], "RPBE": [-37.66, -50.23, -52.41, -54.64]}, "agreement": "The functionals agree on the sign at 300 °C, where they differ by up to 2.01 eV, or 4% of its mean size.", "by_other_methods": {"about": "Enthalpy at 298 K, partly from measurement. The gases and the solid's free atoms are in each method, in Gaussians, with rev-vdW-DF2's vibrations. The atoms condense by their elements' measured enthalpies of sublimation (CRC Handbook, 2000), and a compound forms from its elements in rev-vdW-DF2. It has no spin–orbit coupling, whose lowering of a heavy atom would put deposition further downhill. No rate or simulation uses it. Against the tabulated enthalpies of 12 reductions of gaseous halides and oxides by H₂, the mean absolute error was 0.46 eV (20% of the mean size) in ωB97M-V, 0.55 (23%) in ωB97M(2) and 0.35 (15%) in CCSD(T). So ωB97M-V missed our pass mark (0.5 eV and 15%). On the 26 reactions by which the slabs' methods were checked, the mean absolute error was 0.72 eV (21% of the mean size) in ωB97M-V, 0.85 (25%) in ωB97M(2) and 0.32 (9.4%) in CCSD(T). On the 3 that burn ligands, the mean absolute error was 1.68 eV (2.7% of the mean size) in ωB97M-V, 1.68 (2.7%) in ωB97M(2) and 0.32 (2.1%) in CCSD(T) (on the 1 that gave a value). No scored case had Rh or Ir.", "enthalpy_at_25_°C_eV": {"CCSD(T)": -48.67, "ωB97M-V": -48.49, "ωB97M(2)": -47.87}}}, "doses": [{"dose": "Pt(acac)2", "sum": "Pt(acac)2(g) + 4 O* → Pt(s) + 4 CO2(g) + 4 H2(g) + 3 CH2C*", "steps": [{"step": "Pt(acac)2(g) → Pt(acac)2*", "rev-vdW-DF2": [-2.47, 0.0, 3.6, 3.6, 3.5], "r²SCAN+rVV10": [-3.2, 0.0, 3.6, 3.6, 3.5], "optB88-vdW": [-2.62, 0.0, 3.6, 3.6, 3.5], "RPBE": [0.64, 0.64, -11.1, -9.8, -8.8]}, {"step": "Pt(acac)2* → Pt(CH3C(O)CHC(CH2)O)(acac)* + H*", "rev-vdW-DF2": [-0.35, 0.69, 6.0, 7.0, 7.7], "r²SCAN+rVV10": [-0.57, 0.59, 7.0, 7.9, 8.5], "optB88-vdW": [-0.18, 0.86, 4.1, 5.5, 6.5], "RPBE": [0.06, 1.07, 1.9, 3.7, 4.9], "bonds_at_the_saddle": "C–H 1.46 Å", "log10_prefactor": 13.1}, {"step": "Pt(CH3C(O)CHC(CH2)O)(acac)* → Pt(acac)* + CH3C(O)CHC(CH2)O*", "note": "Its top is the highest of several saddles.", "rev-vdW-DF2": [0.57, 1.1, 4.0, 6.0, 7.4], "r²SCAN+rVV10": [0.66, 1.15, 3.4, 5.5, 7.0], "optB88-vdW": [0.58, 1.09, 4.1, 6.1, 7.5], "RPBE": [-0.47, 0.61, 9.2, 10.3, 11.1], "bonds_at_the_saddle": "Pt–O 3.10 Å", "log10_prefactor": 15.7}, {"step": "Pt(acac)* → Pt(CH3C(O)CHC(CH2)O)* + H*", "rev-vdW-DF2": [-0.24, 0.79, 4.6, 5.8, 6.6], "r²SCAN+rVV10": [-0.56, 0.58, 6.8, 7.6, 8.1], "optB88-vdW": [-0.11, 0.93, 3.1, 4.6, 5.6], "RPBE": [0.76, 1.76, -5.8, -2.8, -0.7], "bonds_at_the_saddle": "C–H 1.45 Å", "log10_prefactor": 12.7}, {"step": "Pt(CH3C(O)CHC(CH2)O)* → Pt* + CH3C(O)CHC(CH2)O*", "rev-vdW-DF2": [0.56, 0.97, 3.5, 5.2, 6.5], "r²SCAN+rVV10": [0.46, 1.0, 3.2, 5.0, 6.3], "optB88-vdW": [0.63, 1.0, 3.1, 5.0, 6.3], "RPBE": [0.55, 0.95, 3.7, 5.4, 6.6], "bonds_at_the_saddle": "Pt–O 3.02 Å", "log10_prefactor": 13.8}, {"step": "CH3C(O)CHC(CH2)O* → CH2C(O)CHC(CH2)O* + H*", "times": "2", "rev-vdW-DF2": [-0.08, 0.82, 5.0, 6.2, 7.1], "r²SCAN+rVV10": [-0.27, 0.74, 5.9, 7.0, 7.8], "optB88-vdW": [0.04, 0.94, 3.7, 5.2, 6.2], "RPBE": [0.34, 1.2, 0.9, 2.9, 4.3], "bonds_at_the_saddle": "C–H 1.45 Å", "log10_prefactor": 13.4}, {"step": "CH2C(O)CHC(CH2)O* → CH2C(O)CHC(CH)O* + H*", "times": "2", "rev-vdW-DF2": [0.14, 0.85, 5.7, 7.0, 8.0], "r²SCAN+rVV10": [0.17, 0.95, 4.7, 6.2, 7.4], "optB88-vdW": [0.23, 0.93, 4.9, 6.4, 7.5], "RPBE": [-0.01, 0.68, 7.5, 8.6, 9.4], "bonds_at_the_saddle": "C–H 1.53 Å", "log10_prefactor": 14.6}, {"step": "CH2C(O)CHC(CH)O* → CH2C(O)CHCO* + CH*", "times": "2", "rev-vdW-DF2": [-0.7, 0.82, 5.0, 6.4, 7.4], "r²SCAN+rVV10": [-0.83, 0.81, 5.1, 6.5, 7.5], "optB88-vdW": [-0.67, 0.91, 4.1, 5.6, 6.8], "RPBE": [-0.7, 0.93, 3.8, 5.4, 6.5], "bonds_at_the_saddle": "C–C 1.84 Å", "log10_prefactor": 13.6}, {"step": "CH2C(O)CHCO* → CH2C(CH)O* + CO*", "times": "2", "rev-vdW-DF2": [-0.48, 0.91, 5.0, 6.7, 7.9], "r²SCAN+rVV10": [-0.47, 1.04, 3.7, 5.6, 6.9], "optB88-vdW": [-0.45, 0.88, 5.4, 7.0, 8.1], "RPBE": [-0.73, 0.64, 7.9, 9.1, 9.9], "bonds_at_the_saddle": "C–C 2.17 Å", "log10_prefactor": 14.7}, {"step": "CH2C(CH)O* → CH2C(C)O* + H*", "times": "2", "rev-vdW-DF2": [-0.04, 0.49, 9.2, 9.9, 10.4], "r²SCAN+rVV10": [-0.17, 0.42, 10.0, 10.6, 11.0], "optB88-vdW": [0.06, 0.59, 8.1, 9.0, 9.6], "RPBE": [0.03, 0.58, 8.2, 9.1, 9.7], "bonds_at_the_saddle": "C–H 1.48 Å", "log10_prefactor": 14.2}, {"step": "CH2C(C)O* → CH2CO* + C*", "times": "2", "rev-vdW-DF2": [-0.34, 0.68, 6.0, 7.3, 8.1], "r²SCAN+rVV10": [-0.52, 0.62, 6.6, 7.7, 8.5], "optB88-vdW": [-0.31, 0.73, 5.4, 6.7, 7.7], "RPBE": [-0.22, 0.82, 4.5, 6.0, 7.1], "bonds_at_the_saddle": "C–C 1.99 Å", "log10_prefactor": 13.2}, {"step": "CH2CO* → CHCO* + H*", "times": "2", "rev-vdW-DF2": [-0.06, 0.71, 6.5, 7.6, 8.4], "r²SCAN+rVV10": [-0.18, 0.64, 7.2, 8.2, 8.9], "optB88-vdW": [0.07, 0.83, 5.2, 6.5, 7.5], "RPBE": [0.08, 0.85, 5.0, 6.4, 7.4], "bonds_at_the_saddle": "C–H 1.49 Å", "log10_prefactor": 13.8}, {"step": "CHCO* → CO* + CH*", "times": "2", "rev-vdW-DF2": [-1.0, 0.75, 6.0, 7.4, 8.3], "r²SCAN+rVV10": [-1.16, 0.69, 6.7, 7.9, 8.8], "optB88-vdW": [-0.95, 0.79, 5.6, 7.0, 8.0], "RPBE": [-0.95, 0.76, 5.9, 7.3, 8.2], "bonds_at_the_saddle": "C–C 1.87 Å", "log10_prefactor": 13.9}, {"step": "CO* + O* → CO2*", "times": "4", "rev-vdW-DF2": [-0.09, 1.02, 2.1, 4.0, 5.4], "r²SCAN+rVV10": [0.17, 1.14, 0.8, 3.0, 4.5], "optB88-vdW": [-0.21, 0.98, 2.5, 4.4, 5.7], "RPBE": [-0.72, 0.95, 2.9, 4.7, 6.0], "bonds_at_the_saddle": "O–C 1.96 Å", "log10_prefactor": 13.0}, {"step": "CO2* → CO2(g)", "times": "4", "rev-vdW-DF2": [0.17, 0.17, 12.3, 12.5, 12.6], "r²SCAN+rVV10": [0.26, 0.26, 11.4, 11.7, 11.9], "optB88-vdW": [0.23, 0.23, 11.7, 12.0, 12.2], "RPBE": [-0.1, 0.0, 13.0, 13.1, 13.1], "log10_prefactor": 14.0}, {"step": "CH* → C* + H*", "rev-vdW-DF2": [0.46, 1.2, 1.6, 3.6, 5.1], "r²SCAN+rVV10": [0.29, 1.1, 2.6, 4.5, 5.8], "optB88-vdW": [0.55, 1.3, 0.5, 2.8, 4.4], "RPBE": [0.61, 1.36, -0.1, 2.2, 3.9], "bonds_at_the_saddle": "C–H 1.54 Å", "log10_prefactor": 14.2}, {"step": "CH* + C* → CHC*", "times": "3", "rev-vdW-DF2": [0.85, 1.52, -3.2, -0.4, 1.6], "r²SCAN+rVV10": [1.0, 1.57, -3.8, -0.9, 1.2], "optB88-vdW": [0.84, 1.59, -4.0, -1.1, 1.0], "RPBE": [0.84, 1.65, -4.6, -1.5, 0.6], "bonds_at_the_saddle": "C–C 1.52 Å", "log10_prefactor": 13.0}, {"step": "CHC* + H* → CH2C*", "times": "3", "rev-vdW-DF2": [-0.87, 0.63, 6.2, 7.4, 8.2], "r²SCAN+rVV10": [-0.76, 0.76, 4.8, 6.2, 7.2], "optB88-vdW": [-1.0, 0.56, 7.0, 8.0, 8.8], "RPBE": [-1.04, 0.58, 6.7, 7.8, 8.6], "bonds_at_the_saddle": "C–H 1.70 Å", "log10_prefactor": 12.9}, {"step": "2 H* → H2*, with no saddle by assumption", "times": "4", "note": "Many starts of H2* fell apart as they relaxed on the learned potential PET-MAD, so the simulation lets it split and rejoin with no saddle, beside any path that has one. DFT didn't test that.", "reaction_energy_eV": {"rev-vdW-DF2": 0.86, "r²SCAN+rVV10": 1.13, "optB88-vdW": 0.69, "RPBE": 0.65}}, {"step": "H2* → H2(g)", "times": "4", "rev-vdW-DF2": [0.06, 0.06, 11.6, 11.6, 11.5], "r²SCAN+rVV10": [0.08, 0.08, 11.4, 11.4, 11.3], "optB88-vdW": [0.07, 0.07, 11.5, 11.5, 11.4], "RPBE": [-0.04, 0.0, 12.7, 12.4, 12.3], "log10_prefactor": 12.1}, {"step": "Pt* → Pt(s)", "reaction_energy_eV": {"rev-vdW-DF2": -1.16, "r²SCAN+rVV10": -1.13, "optB88-vdW": -1.11, "RPBE": -1.03}}]}, {"dose": "N2O", "sum": "16 N2O(g) + 3 CH2C* → 6 CO2(g) + 3 H2(g) + 16 N2(g) + 4 O*", "steps": [{"step": "N2O(g) → N2O*", "times": "16", "rev-vdW-DF2": [-0.2, 0.0, 5.0, 4.8, 4.7], "r²SCAN+rVV10": [-0.32, 0.0, 5.1, 5.0, 5.0], "optB88-vdW": [-0.22, 0.0, 5.1, 4.9, 4.8], "RPBE": [0.28, 0.28, -0.2, 0.5, 1.1]}, {"step": "N2O* → N2* + O*", "times": "16", "rev-vdW-DF2": [-1.73, 0.43, 7.9, 8.6, 9.1], "r²SCAN+rVV10": [-2.05, 0.4, 8.3, 8.9, 9.4], "optB88-vdW": [-1.76, 0.39, 8.4, 9.0, 9.4], "RPBE": [-1.34, 0.75, 4.6, 5.9, 6.8], "bonds_at_the_saddle": "N–O 1.65 Å", "log10_prefactor": 12.4}, {"step": "CH2C* + O* → CHC* + OH*", "times": "3", "rev-vdW-DF2": [0.9, 1.47, -0.9, 1.6, 3.3], "r²SCAN+rVV10": [0.91, 1.62, -2.6, 0.2, 2.2], "optB88-vdW": [0.96, 1.5, -1.2, 1.3, 3.1], "RPBE": [0.93, 1.48, -1.0, 1.5, 3.3], "bonds_at_the_saddle": "C–H 1.41 Å, H–O 1.21 Å", "log10_prefactor": 14.5}, {"step": "CHC* → CH* + C*", "times": "3", "rev-vdW-DF2": [-0.85, 0.67, 5.3, 6.5, 7.4], "r²SCAN+rVV10": [-1.0, 0.57, 6.3, 7.4, 8.1], "optB88-vdW": [-0.84, 0.76, 4.4, 5.8, 6.7], "RPBE": [-0.84, 0.81, 3.9, 5.3, 6.4], "bonds_at_the_saddle": "C–C 1.52 Å", "log10_prefactor": 12.4}, {"step": "N2* → N2(g)", "times": "16", "rev-vdW-DF2": [0.31, 0.31, 12.4, 12.8, 13.1], "r²SCAN+rVV10": [0.45, 0.45, 10.9, 11.6, 12.1], "optB88-vdW": [0.28, 0.28, 12.8, 13.1, 13.1], "RPBE": [-0.15, 0.0, 13.0, 13.1, 13.1], "log10_prefactor": 15.6}, {"step": "CH* → C* + H*", "times": "3", "values": "as above"}, {"step": "OH* + C* → COH*", "times": "6", "rev-vdW-DF2": [-1.29, 0.71, 5.7, 7.0, 7.9], "r²SCAN+rVV10": [-1.1, 0.84, 4.3, 5.8, 6.9], "optB88-vdW": [-1.31, 0.71, 5.7, 7.0, 8.0], "RPBE": [-1.55, 0.61, 6.8, 7.9, 8.7], "bonds_at_the_saddle": "C–O 2.21 Å", "log10_prefactor": 13.3}, {"step": "COH* → CO* + H*", "times": "6", "rev-vdW-DF2": [-0.48, 0.95, 4.2, 5.7, 6.8], "r²SCAN+rVV10": [-0.52, 1.0, 3.7, 5.3, 6.4], "optB88-vdW": [-0.47, 0.98, 3.9, 5.5, 6.6], "RPBE": [-0.48, 1.01, 3.6, 5.2, 6.4], "bonds_at_the_saddle": "O–H 1.31 Å", "log10_prefactor": 14.1}, {"step": "CO* + O* → CO2*", "times": "6", "values": "as above"}, {"step": "CO2* → CO2(g)", "times": "6", "values": "as above"}, {"step": "H* + O* → OH*", "times": "3", "rev-vdW-DF2": [0.03, 1.01, 2.4, 4.3, 5.7], "r²SCAN+rVV10": [0.15, 1.2, 0.3, 2.6, 4.2], "optB88-vdW": [-0.04, 0.97, 2.8, 4.7, 6.0], "RPBE": [-0.11, 0.94, 3.2, 5.0, 6.2], "bonds_at_the_saddle": "O–H 1.64 Å", "log10_prefactor": 13.2}, {"step": "2 H* → H2*, with no saddle by assumption", "times": "3", "values": "as above"}, {"step": "H2* → H2(g)", "times": "3", "values": "as above"}]}]}, "competing_reactions": {"fastest_steps_of_each_reactant_and_ligand": {"Pt(acac)2*": [{"step": "Pt(acac)2* → Pt(CH3C(O)CHC(CH2)O)(acac)* + H*", "values": "as above"}, {"step": "Pt(acac)2* → Pt(acac)* + acac*", "note": "Its top is the highest of several saddles.", "rev-vdW-DF2": [0.47, 1.03, 4.3, 6.1, 7.5], "r²SCAN+rVV10": [0.54, 1.06, 3.9, 5.8, 7.2], "optB88-vdW": [0.58, 1.06, 4.0, 5.9, 7.3], "RPBE": [-0.31, 0.65, 8.4, 9.5, 10.3], "bonds_at_the_saddle": "Pt–O 3.32 Å", "log10_prefactor": 15.2}, {"step": "Pt(acac)2* + O* → Pt(CH3C(O)CHC(CH2)O)(acac)* + OH*", "rev-vdW-DF2": [-0.33, 0.86, 4.3, 5.7, 6.7], "r²SCAN+rVV10": [-0.42, 0.89, 3.9, 5.4, 6.5], "optB88-vdW": [-0.22, 0.89, 4.0, 5.5, 6.5], "RPBE": [-0.05, 0.92, 3.6, 5.2, 6.2], "bonds_at_the_saddle": "C–H 1.57 Å, H–O 1.09 Å", "log10_prefactor": 13.3}, {"step": "Pt(acac)2* → Pt(acac)2(g)", "rev-vdW-DF2": [2.47, 2.47, -5.4, -0.9, 2.2], "r²SCAN+rVV10": [3.2, 3.2, -13.3, -7.4, -3.3], "optB88-vdW": [2.62, 2.62, -7.1, -2.2, 1.1], "RPBE": [-0.64, 0.0, 13.0, 13.1, 13.1], "log10_prefactor": 20.8}], "N2O*": [{"step": "N2O* → N2O(g)", "rev-vdW-DF2": [0.2, 0.2, 13.0, 13.1, 13.1], "r²SCAN+rVV10": [0.32, 0.32, 11.8, 12.3, 12.6], "optB88-vdW": [0.22, 0.22, 13.0, 13.1, 13.1], "RPBE": [-0.28, 0.0, 13.0, 13.1, 13.1], "log10_prefactor": 14.9}, {"step": "N2O* → NO* + N*", "rev-vdW-DF2": [-1.04, 0.32, 8.6, 9.1, 9.4], "r²SCAN+rVV10": [-1.32, 0.27, 9.1, 9.5, 9.8], "optB88-vdW": [-0.93, 0.34, 8.3, 8.8, 9.2], "RPBE": [-0.47, 0.62, 5.4, 6.4, 7.2], "bonds_at_the_saddle": "N–N 1.92 Å", "log10_prefactor": 11.9}, {"step": "N2O* → N2* + O*", "values": "as above"}], "acac*": [{"step": "acac* → CH3C(O)CHC(CH2)O* + H*", "rev-vdW-DF2": [-0.26, 0.74, 6.9, 8.1, 8.9], "r²SCAN+rVV10": [-0.45, 0.66, 7.8, 8.8, 9.5], "optB88-vdW": [-0.17, 0.82, 6.1, 7.4, 8.3], "RPBE": [-0.11, 0.92, 5.0, 6.5, 7.5], "bonds_at_the_saddle": "C–H 1.43 Å", "log10_prefactor": 14.5}, {"step": "acac* + O* → CH3C(O)CHC(CH2)O* + OH*", "rev-vdW-DF2": [-0.23, 0.92, 4.2, 5.7, 6.8], "r²SCAN+rVV10": [-0.3, 0.97, 3.6, 5.3, 6.4], "optB88-vdW": [-0.21, 0.91, 4.3, 5.8, 6.9], "RPBE": [-0.21, 0.9, 4.4, 5.9, 7.0], "bonds_at_the_saddle": "C–H 1.59 Å, H–O 1.10 Å", "log10_prefactor": 13.8}]}, "the_precursor_alone": {"about": "One dose and purge of the precursor on the clean face at 400 °C, in rev-vdW-DF2's simulation.", "gases_given_off_less_taken_up_per_nm2": {"H2(g)": 4.8, "CO(g)": 3.0, "Pt(acac)2(g)": -0.98, "Hacac(g)": 0.47, "C2H2(g)": 0.12}, "left_on_each_nm2": {"C*": 3.9, "C2*": 0.11}, "one_of_its_routes": "Pt(acac)2(g) → Pt(s) + 7/4 Hacac(g) + 1/2 CO(g) + 3/4 C*", "steps": [{"step": "Pt(acac)2(g) → Pt(acac)2*", "values": "as above"}, {"step": "Pt(acac)2* → Pt(CH3C(O)CHC(CH2)O)(acac)* + H*", "times": "1/4", "values": "as above"}, {"step": "Pt(CH3C(O)CHC(CH2)O)(acac)* → Pt(acac)* + CH3C(O)CHC(CH2)O*", "times": "1/4", "values": "as above"}, {"step": "Pt(acac)2* → Pt(acac)* + acac*", "times": "3/4", "values": "as above"}, {"step": "Pt(acac)* → Pt* + acac*", "rev-vdW-DF2": [0.57, 0.83, 4.2, 5.7, 6.7], "r²SCAN+rVV10": [0.36, 0.67, 5.9, 7.1, 7.9], "optB88-vdW": [0.7, 0.85, 3.9, 5.5, 6.5], "RPBE": [1.42, 1.49, -3.0, -0.4, 1.5], "bonds_at_the_saddle": "Pt–O 3.33 Å", "log10_prefactor": 12.9}, {"step": "CH3C(O)CHC(CH2)O* → CH2C(O)CHC(CH2)O* + H*", "times": "1/4", "values": "as above"}, {"step": "CH2C(O)CHC(CH2)O* → CH2C(O)CHC(CH)O* + H*", "times": "1/4", "values": "as above"}, {"step": "CH2C(O)CHC(CH)O* → CH2C(O)CHCO* + CH*", "times": "1/4", "values": "as above"}, {"step": "CH2C(O)CHCO* → CH2C(CH)O* + CO*", "times": "1/4", "values": "as above"}, {"step": "CH2C(CH)O* → CH2C(C)O* + H*", "times": "1/4", "values": "as above"}, {"step": "CH2C(C)O* → CH2CO* + C*", "times": "1/4", "values": "as above"}, {"step": "CH2CO* → CHCO* + H*", "times": "1/4", "values": "as above"}, {"step": "CHCO* → CO* + CH*", "times": "1/4", "values": "as above"}, {"step": "CO* → CO(g)", "times": "1/2", "rev-vdW-DF2": [1.92, 1.92, -3.7, -0.2, 2.2], "r²SCAN+rVV10": [2.15, 2.15, -6.1, -2.2, 0.5], "optB88-vdW": [1.82, 1.82, -2.6, 0.7, 2.9], "RPBE": [1.41, 1.41, 1.8, 4.3, 6.0], "log10_prefactor": 16.7}, {"step": "CH* → C* + H*", "times": "1/2", "values": "as above"}, {"step": "acac* + H* → Hacac*", "times": "7/4", "rev-vdW-DF2": [-0.29, 0.36, 10.2, 10.9, 11.4], "r²SCAN+rVV10": [-0.18, 0.54, 8.2, 9.3, 10.0], "optB88-vdW": [-0.33, 0.27, 11.2, 11.7, 12.0], "RPBE": [-0.3, 0.14, 12.5, 12.8, 13.0], "bonds_at_the_saddle": "O–H 1.31 Å", "log10_prefactor": 14.0}, {"step": "Hacac* → Hacac(g)", "times": "7/4", "rev-vdW-DF2": [1.22, 1.22, 6.8, 8.9, 10.4], "r²SCAN+rVV10": [1.67, 1.67, 2.0, 5.0, 7.0], "optB88-vdW": [1.22, 1.22, 6.8, 8.9, 10.4], "RPBE": [-0.52, 0.0, 13.0, 13.1, 13.1], "log10_prefactor": 19.6}, {"step": "Pt* → Pt(s)", "values": "as above"}]}, "by_thermodynamics": {"about": "Each reactant's most favourable overall reaction by itself or with the film, whatever its rate, among the calculated solids and this network's gases, by rev-vdW-DF2's free energy at 300 °C.", "Pt(acac)2": {"reaction": "Pt(acac)2(g) → Pt(s) + 9/2 C(s) + 2 CO2(g) + 7/2 CH4(g)", "electronic energy, and free energy at 200, 300 and 400 °C with each gas at 1 bar, in eV": {"rev-vdW-DF2": [-3.86, -6.95, -7.52, -8.09], "r²SCAN+rVV10": [-3.88, -6.97, -7.55, -8.11], "optB88-vdW": [-3.83, -6.92, -7.5, -8.06], "RPBE": [-3.96, -7.05, -7.63, -8.19]}, "agreement": "The functionals agree on the sign at 300 °C, where they differ by up to 0.13 eV, or 2% of its mean size."}, "N2O": {"reaction": "3/4 Pt(s) + N2O(g) → 1/4 Pt3O4(s) + N2(g)", "electronic energy, and free energy at 200, 300 and 400 °C with each gas at 1 bar, in eV": {"rev-vdW-DF2": [-1.22, -1.18, -1.16, -1.15], "r²SCAN+rVV10": [-1.43, -1.39, -1.37, -1.36], "optB88-vdW": [-1.43, -1.39, -1.37, -1.36], "RPBE": [-0.91, -0.86, -0.85, -0.83]}, "agreement": "The functionals agree on the sign at 300 °C, where they differ by up to 0.52 eV, or 44% of its mean size."}}, "decomposition_in_the_gas": {"method": "Single points in Gaussian bases in our DFT code, on PBE0-D3(BJ) structures, for the single steps that a search with the learned potential OrbMol-v2 found likeliest. Saddles have transition-state theory's rates, and bonds that break without one a ceiling, from rejoining at every collision. The rates are for 10 Pa of the vapour in 100 Pa of N2, and are forward ones alone, so less is lost where the products rejoin. Surfaces, chains and routes of several steps aren't counted, and can be far faster. Against 5 measured rates of silanes' and aluminium alkyls' eliminations at high pressure, the rates were off by a mean factor of 18.1 in ωB97M-V, 19.8 in PBE0-D3(BJ) and 86.0 in r²SCAN-D4. As free-energy barriers, in ωB97M-V, 8 differences between them of over 0.2 eV (0.68 on average) were 29% off, and 100% had the right sign. So ωB97M-V missed our pass mark (tenfold, with differences under 50% off and 85% right in sign). No transition metal's rate was checked, nor the slowing at low pressure. These rates aren't in the simulation.", "Pt(acac)2": {"fastest_at_400_°C": "Pt(acac)2 → Pt(acac)(CH3) + CH3C(O)CHCO", "log10 of a ceiling on the calculated channels' forward rate per second at 200, 300 and 400 °C": {"ωB97M-V": [-11.1, -5.2, -1.1], "PBE0-D3(BJ)": [-12.0, -6.0, -1.7], "r²SCAN-D4": [-11.6, -5.7, -1.6], "ωB97M(2)": [-12.4, -6.3, -2.0], "CCSD(T)": [-11.7, -5.7, -1.5]}}, "N2O": {"fastest_at_400_°C": "N2O → N2 + O", "doubts": ["Some of these results are doubtful; see the notes after them."], "log10 of a ceiling on the calculated channels' forward rate per second at 200, 300 and 400 °C": {"ωB97M-V": [-8.2, -5.2, -3.2], "PBE0-D3(BJ)": [-12.3, -8.5, -5.9], "r²SCAN-D4": [-14.2, -10.2, -7.3], "ωB97M(2)": [-8.5, -5.5, -3.4], "CCSD(T)": [-7.4, -4.6, -2.6]}, "notes_on_the_results": {"doubts": ["The fastest channel, N2O → N2 + O, needs a change of spin, so its real rate may be lower by many powers of ten."]}}}}, "simulated_growth": {"about": "Simulated every 25 °C. Growth is the metal's atoms a nm² in the last cycle, and counts from 0.15. It's unlimited, as in chemical vapour deposition, if it's over 30 or if a dose of the precursor by itself still deposits over a quarter as much after 200 to 1,900 s of it, on the shared steps, which lack any traps or routes that this cycle's add. That deposit may then still be changing, by tenfold or more. What one reactant deposits otherwise is named at about that share, and etching is a net loss of the metal. Such rates assume an endless supply of gas. Self-limited growth needn't be saturated, since the cycle may clear the residues that stop a reactant by itself. A window is where growth is self-limited, the metal's share of the deposit is within 9 at.% of the film's, the precursor doesn't go on depositing with its residues, and no foreign solid is named. One is named only if it's favoured at the end of every dose (in unlimited growth, of the precursor's), among the elements and the incomplete set of compounds, nearly all binary, that were calculated. The face also has to hold over one atom a nm² of each of its foreign elements, even if only in whole ligands, so a solid may be favoured within a window too. Of several, the one that gains most for each of its atoms is named, though another may be more stable. All four functionals put every checked deposition from a halide, a carbonyl or RuO4 too far uphill, by about half of its enthalpy's mean size, so a lack of growth, or etching, may be false even where they agree.", "doubt": "The precursor's carbon has no sink in the model's main runs, so any that stays shuts the face, and limits the growth by assumption. A lack of deposition by the precursor alone, or a window's upper end, is therefore no sign that it's stable. In the other limit, if its carbon can also become graphite with no barrier, which may be too easy, the precursor alone first goes on depositing at 175 °C in rev-vdW-DF2. Only bare C atoms and chains become graphite, so any other fragments can jam the face, and delay that by over 100 K.", "rev-vdW-DF2": {"outcomes": {"50 to 175 °C": "no growth of Pt, with solid C favoured", "200 to 425 °C": "self-limited growth, with solid C favoured", "450 to 650 °C": "self-limited growth"}, "°C": [100, 150, 200, 250, 300, 350, 400], "Pt in a cycle": [0, 0.02, 0.16, 0.55, 1.5, 1.3, 1.1], "Pt from the precursor alone, with no sink for its carbon": [0, 0, 0, 0, 0, 0.0062, 0.0076], "Pt from the precursor alone, if its residues can form solids, and its carbon graphite, with no barrier": [0, 0.097, 10, 140, 1400, 9400, 38000], "still_changing_in_the_last_cycle": "225 °C", "C left in broken ligands by its first dose": [14, 10, 8.2, 9.2, 8.1, 5.5, 4.2], "at_175_°C_where_the_cycles_give_no_growth": {"left_on_each_nm2": {"CH2C*": 4.2, "N*": 0.88, "O*": 0.62, "NO*": 0.56}, "most_limiting_step": "N2O* → N2* + O*, in the dose and purge of N2O. Its barrier on the bare face is 0.43 eV. Made ten times faster both ways, it raises the growth a few cycles later from 0.061 to 0.23, the most of 41 tried that pile up no residue. Over the last 20 of 200 more cycles the mean growth is 0.22 with that haste, and 0.058 without."}}, "r²SCAN+rVV10": {"outcomes": {"50 to 200 °C": "no growth of Pt, with solid C favoured", "225 to 425 °C": "self-limited growth, with solid C favoured", "450 to 650 °C": "self-limited growth"}, "°C": [100, 150, 200, 250, 300, 350, 400], "Pt in a cycle": [0, 0.017, 0.081, 0.54, 1.7, 1.7, 1.5], "Pt from the precursor alone, with no sink for its carbon": [0, 0, 0, 0, 0, 0.046, 0.16], "Pt from the precursor alone, if its residues can form solids, and its carbon graphite, with no barrier": [0, 0.28, 4.6, 66, 580, 3700, 17000], "still_changing_in_the_last_cycle": "200 °C", "earlier_cycles_that_did_grow_where_the_last_doesn't,_if_ten_or_more": {"200 °C": 20}, "C left in broken ligands by its first dose": [14, 14, 8.9, 11, 11, 9.6, 6.6], "at_200_°C_where_the_cycles_give_no_growth": {"left_on_each_nm2": {"CH2C*": 4.8, "N*": 2.6, "CCO*": 0.23, "O*": 0.23}, "most_limiting_step": "N2O* → N2* + O*, in the dose and purge of N2O. Its barrier on the bare face is 0.40 eV. Made ten times faster both ways, it raises the growth a few cycles later from 0.078 to 0.27, the most of 35 tried that pile up no residue. Over the last 20 of 200 more cycles the mean growth is 0.37 with that haste, and 0.055 without."}}, "optB88-vdW": {"outcomes": {"50 to 150 °C": "no growth of Pt, with solid C favoured", "175 to 275 °C": "self-limited growth, with solid C favoured", "300 to 350 °C": "self-limited growth", "375 to 650 °C": "unlimited growth, with solid C favoured"}, "°C": [100, 150, 200, 250, 300, 350, 400], "Pt in a cycle": [0, 0.098, 0.64, 2.4, 4.5, 4.0, 3.7], "Pt from the precursor alone, with no sink for its carbon": [0, 0.0085, 0, 0, 0.048, 0.55, 1.2], "Pt from the precursor alone, if its residues can form solids, and its carbon graphite, with no barrier": [0, 0.018, 0.24, 39, 320, 6200, 60000], "still_changing_in_the_last_cycle": "200 to 225 °C", "C left in broken ligands by its first dose": [15, 14, 8.6, 9.8, 9.4, 6.2, 4.0], "at_150_°C_where_the_cycles_give_no_growth": {"left_on_each_nm2": {"CH2C*": 4.0, "O*": 2.5, "CH*": 0.82, "N*": 0.16}, "most_limiting_step": "N2O* → N2* + O*, in the dose and purge of N2O. Its barrier on the bare face is 0.39 eV. Made ten times faster both ways, it raises the growth a few cycles later from 0.098 to 0.21, the most of 42 tried that pile up no residue. Over the last 20 of 200 more cycles the mean growth is 0.25 with that haste, and 0.096 without."}}, "RPBE": {"outcomes": {"50 to 650 °C": "no growth of Pt"}, "°C": [100, 150, 200, 250, 300, 350, 400], "Pt in a cycle": [0, 0, 0, 0, 0, 0, 0], "Pt from the precursor alone, with no sink for its carbon": [0, 0, 0, 0, 0, 0, 0], "Pt from the precursor alone, if its residues can form solids, and its carbon graphite, with no barrier": [0, 0, 0, 0, 0, 0, 0], "C left in broken ligands by its first dose": [0, 0, 0, 0, 0, 0, 0], "at_400_°C_where_the_cycles_give_no_growth": {"left_on_each_nm2": {"N*": 0.18}}}, "rev-vdW-DF2, if every adsorbate crowds every other": {"50 to 425 °C": "no growth of Pt, with solid C favoured", "450 °C": "self-limited growth, with solid C favoured", "475 to 650 °C": "self-limited growth"}}, "one_simulated_cycle": {"about": "Cycle 12 of rev-vdW-DF2's simulation at 300 °C, on each nm². Only the largest amounts are given.", "doses": [{"dose": "Pt(acac)2", "gases_given_off_less_taken_up": {"H2(g)": 4.4, "CO(g)": 3.0, "CO2(g)": 1.8, "Pt(acac)2(g)": -1.5, "HCN(g)": 0.79, "Hacac(g)": 0.5, "H2O(g)": 0.18}, "left_after_its_purge": {"CH2C*": 2.9, "C*": 1.2, "N*": 0.68, "CHC*": 0.32, "CH*": 0.31}}, {"dose": "N2O", "gases_given_off_less_taken_up": {"N2O(g)": -15, "N2(g)": 14, "CO2(g)": 4.6, "H2(g)": 2.1, "CO(g)": 1.7, "H2O(g)": 1.1, "NO(g)": 0.92}, "left_after_its_purge": {"O*": 2.0, "C*": 0.9, "N*": 0.74, "CN*": 0.73}}]}, "simulated_window_up_to_400_°C": {"rev-vdW-DF2": "none", "r²SCAN+rVV10": "none", "optB88-vdW": "300 to 350 °C", "RPBE": "none", "agreement": "The functionals disagree on whether there is one.", "rev-vdW-DF2, if every adsorbate crowds every other": "none", "rev-vdW-DF2, if the steps whose tops weren't found have no barrier": "none", "what the precursor's own deposition leaves of each window if its carbon can also become graphite with no barrier": {"optB88-vdW": "none"}, "self-limited growth, without the window's other conditions": {"rev-vdW-DF2": "200 to 400 °C", "r²SCAN+rVV10": "225 to 400 °C", "optB88-vdW": "175 to 350 °C", "RPBE": "none"}}}